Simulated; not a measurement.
{"formula": "BaNiSi", "space_group": "P4/nmm", "property": "orbital make-up of the electronic states", "method": {"name": "r²SCAN+rVV10, with Löwdin's projections of the states", "program": "our DFT code", "known_error": "In our tests on 61 crystals, our DFT code and VASP agreed within 0.05 eV on a centre and 1 point on a share nine times in ten, but another choice of orbitals often changes a share by 10 to 60% of itself, and typically moves a centre by 0.1 eV, or by 0.3 for an early metal's d and 0.7 for a metal's p."}, "notes": ["Our DFT code projects the states on free atoms' orbitals, made orthogonal by Löwdin's method, and our own script averages over energy, so counts and shares are approximate.", "A shell's centre is the mean energy of the middle 80% of its filled states, over all its element's atoms, and its marks are the means around their 10% and 90% points. Its count includes its share of the bonds, so a formally empty shell has one too.", "Energies are from the Fermi level, and states are counted down to −12 eV, or −17 for Ba 5p and Si 3p. A shell may have gaps between its marks, so its centre is a mean and needn't be a level. Weight in a distant band can pull a mark far out, and the centre too.", "Densities of states are of both spins, and are converged to about 5%, except beside narrow peaks and in dips. Those at the Fermi level are averaged over about 0.1 eV, so beside a steep edge they take in its tail.", "The rest of the states lies in shells that aren't named, such as most elements' outer s, or in no orbital, as between the atoms. Most metals' empty p shells aren't projected on, so their neighbours' counts and shares take in part of that weight.", "The empty d shell of Ba is projected on for the shares, and not for the counts.", "The d shell of Ba is wide enough to take in part of the neighbours' states, so its weight at the Fermi level can be too high.", "These states are calculated without spin–orbit coupling, which would split Ba 5p."], "structure": {"origin_choice": 2, "cell": {"a": 4.012, "c": 9.881}, "sites": [["Ba", "2c", 0.25, 0.25, 0.2861], ["Ni", "2a", 0.75, 0.25, 0], ["Si", "2c", 0.25, 0.25, 0.8919]], "relaxed_in": "r²SCAN+rVV10", "starting_structure": "a calculated one from the Open Quantum Materials Database"}, "values": {"filled_shells": {"Ba 5p": {"electrons_per_atom": 6.0, "centre_eV": -13.9, "lower_mark_eV": -14.3, "upper_mark_eV": -13.5}, "Ni 3d": {"electrons_per_atom": 8.9, "centre_eV": -2.33, "lower_mark_eV": -3.6, "upper_mark_eV": -1.0}, "Si 3p": {"electrons_per_atom": 3.5, "centre_eV": -2.83, "lower_mark_eV": -5.6, "upper_mark_eV": -0.6}}, "states_at_the_fermi_level_per_eV_per_atom": 0.52, "mean_states_per_eV_per_atom_in_ranges_from_the_fermi_level": {"−1.5 to 0 eV": 0.72, "−0.3 to 0 eV": 0.89, "0 to 0.3 eV": 0.45, "0 to 1.5 eV": 0.61}, "shares_at_the_fermi_level_percent": {"Ba 5d": 34, "Ni 3d": 30, "Si 3p": 22, "the rest": 14}, "states_at_the_fermi_level_per_eV_per_atom_of_its_element": {"Ba 5d": 0.53, "Ni 3d": 0.47, "Si 3p": 0.34}}, "ground_state": {"method": "r²SCAN+rVV10", "program": "our DFT code", "energy_above_hull_meV_per_atom": 22, "magnetic_order": "none"}, "notes_on_the_results": {"notes": ["Within 1.5 eV of the Fermi level the density of states, per eV and atom and averaged over about 0.1 eV, is highest (1.05) at −0.30 eV. It stays above half of that from −0.62 to −0.03 eV. Within 1.5 eV of the Fermi level it is lowest (0.40) at −0.70 eV.", "The remaining notes are on the crystal's structure and ground state.", "The crystal lies 22 meV per atom above another structure of this formula, one from our own calculations in space group C2/m."]}, "run_times": {"this_property": ["Our DFT code, r²SCAN+rVV10 single point with density of states, 2 runs (6 atoms, 324 k-points, 1,792-point k-mesh for the density of states): 16 to 20 s each on 16 vCPUs (Intel Xeon).", "Of these, the runs added for the analysis of the shells (methods run: r²SCAN+rVV10) used 5.3 vCPU-minutes.", "Of these, the runs added for the analysis of the Fermi level (methods run: r²SCAN+rVV10) used 4.3 vCPU-minutes.", "A calculation may also rest on runs that weren't added for it."]}}